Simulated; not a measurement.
{"formula": "ZrSi", "space_group": "Cmcm", "property": "Bader charges", "method": {"name": "r²SCAN, with Bader's analysis of the density", "program": "our DFT code", "known_error": "In our tests on over 100 crystals, our DFT code's and VASP's mean charges of an element differed by 0.01 e in the median, and by about 0.3 e at most, in perchlorates, where our DFT code's match a calculation with all the electrons."}, "notes": ["A Bader charge is not an oxidation state: in a salt it's usually smaller, and in an alloy it also counts how the atoms share the space.", "Our own script averages the atoms' charges, and gives any maximum of the density on a bond between two like atoms of a non-metal or metalloid to those atoms.", "Electrons between the atoms, as in an electride, count as an atom's unless the density has a maximum there."], "structure": {"cell": {"a": 3.768, "b": 9.945, "c": 3.761}, "sites": [["Zr", "4c", 0, 0.1451, 0.25], ["Si", "4c", 0, 0.4221, 0.25]], "relaxed_in": "r²SCAN", "starting_structure": "a measured one from the Crystallography Open Database"}, "values": {"mean_charges_e": {"Zr": 1.32, "Si": -1.32}, "mean_basin_volumes_Å3": {"Zr": 15.1, "Si": 20.1}}, "ground_state": {"method": "r²SCAN", "program": "our DFT code", "energy_above_hull_meV_per_atom": 0, "magnetic_order": "none"}, "run_times": {"this_property": ["Our DFT code, r²SCAN single point with Bader charges (4 atoms, 3,240 k-points): 20 s on 4 vCPUs (Intel Xeon)."]}}